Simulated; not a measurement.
{"formula": "YMn12C6", "space_group": "R-3m", "property": "relaxed structure and formation energy", "method": {"name": "r²SCAN", "program": "dft", "known_error": "On magnetic metals in our tests, it missed measured formation enthalpies by 0.08 eV per atom and volumes by 2% on average. Its competing phases and elements may have used any of our builds. Put on one zero, their energies agreed within 0.13 meV per atom in nine of ten, but about one magnetic run in fifty ended in another state."}, "notes": ["A learned potential took the relaxation's first steps, and DFT finished it. No distortion of lower symmetry was looked for, except any that an order of spins or orbitals brings, so the crystal may be unstable against one.", "The hull is built from a list of measured and predicted phases of these elements, in the same method. Most of those were relaxed by a learned potential and then loosely by DFT, which in a few left the potential's cell as it was.", "In our tests the cohesive energies of 22 transition metals missed by 0.4 eV per atom on average, and a compound carries its elements' errors in proportion.", "The states at the Fermi level are averaged over about 0.1 eV.", "A label such as Mn1 counts that element's sites, in the structure's order.", "The formation energy is relative to hcp Y (ferromagnetic in r²SCAN, unlike the real metal; the moments lower that metal by about 40 meV per Y atom), antiferromagnetic δ-Mn (lower in r²SCAN than its usual form) and graphite.", "Our list of phases has no other structure of this formula, so none was compared.", "r²SCAN can give a metal moments that are too large, or that the real one lacks, and can choose the wrong order."], "caution": "Some of these results are doubtful; see the notes after them.", "structure": {"cell": {"a": 9.394, "c": 7.606}, "sites": [["Y", "3a", 0, 0, 0], ["Mn", "18g", 0.3667, 0, 0.5], ["Mn", "18h", 0.0901, 0.9099, 0.3646], ["C", "18h", 0.1512, 0.8488, 0.6252]], "relaxed_in": "r²SCAN", "before_relaxation": {"source": "a calculated one from the Alexandria database", "space_group": "R-3m", "cell": {"a": 9.28, "c": 7.558}, "sites": [["Y", "3a", 0, 0, 0], ["Mn", "18g", 0.3667, 0, 0.5], ["Mn", "18h", 0.0905, 0.9095, 0.3703], ["C", "18h", 0.1474, 0.8526, 0.6245]]}}, "values": {"formation_energy_eV_per_atom": 0.022, "energy_above_hull_meV_per_atom": 158, "cohesive_energy_eV_per_atom": 4.64, "band_gap_eV": 0.0, "states_at_fermi_level_per_eV_per_atom": 0.39, "unenhanced_sommerfeld_coefficient_mJ_per_K2_per_mol_of_atoms": 0.92, "density_g_per_cm3": 7.03, "volume_Å3_per_atom": 10.2, "magnetic_order": "antiferromagnetic", "kind_of_order_is_decided_in_this_method": false, "net_moment_μB_per_formula_unit": 0.0, "dimensions_of_bonding": 3, "is_polar": false, "nearest_neighbours_Å": {"Mn–C": 2.03, "Y–C": 2.98}, "neighbours": {"Y": "6 C at 2.98 Å and 18 Mn (6 at 3.14 and 12 at 3.24 Å)", "Mn1": "4 C (2 at 2.03 and 2 at 2.04 Å), 7 Mn at 2.49 to 2.59 Å and 2 Y at 3.24 Å", "Mn2": "3 C (2 at 2.14 and 1 at 2.22 Å), 9 Mn at 2.49 to 2.54 Å and 1 Y at 3.14 Å [1 more C at 2.88 Å]", "C": "7 Mn at 2.03 to 2.22 Å and 1 Y at 2.98 Å [CMn₇Y square antiprism]"}, "lowest_mixture_of_other_formulas": [{"formula": "Mn4C", "space_group": "Pm-3m", "share_of_atoms": 0.395, "formation_energy_eV_per_atom": -0.076, "structure_is_from": "our own calculations"}, {"formula": "Mn2C", "space_group": "Pnnm", "share_of_atoms": 0.395, "formation_energy_eV_per_atom": -0.077, "structure_is_by_analogy": true}, {"formula": "YMnC2", "space_group": "Amm2", "share_of_atoms": 0.21, "formation_energy_eV_per_atom": -0.359, "structure_is_by_analogy": true}], "energy_above_that_mixture_meV_per_atom": 158}, "notes_on_the_results": {"notes": ["Through its 6 C, Y shares edges with 12 Mn, and corners with 18 Mn. Through its 4 C, Mn1 shares edges with 2 Y and 5 Mn, and corners with 14 Mn (Mn–C–Mn 73 to 149°). Through its 3 C, Mn2 shares edges with 4 Mn, and corners with 3 Y and 10 Mn (Mn–C–Mn 73 to 139°).", "The magnetic order is undecided, since the lowest states are too close to rank with confidence.", "Against the structure on which the magnetic orders were first compared, the lowest one's relaxation strains the crystal by up to 3.4% and shifts atoms by up to 0.06 Å."]}, "run_times": {"relaxation_and_ground_state": ["The learned potential PET-OMat, first guess at the structure, which DFT may not use (19 atoms): 8 s on 4 vCPUs (AMD EPYC).", "r²SCAN single point, 6 runs (19 atoms): from 8 s (176 k-points, light settings) to 76 s (176 k-points, spin-polarised, light settings) on 4 vCPUs (Intel Xeon), summing to 2.7 min.", "r²SCAN single point, 38 runs (spin-polarised): from 8 s (19 atoms, 180 k-points, light settings) to 97 s (19 atoms, 176 k-points, light settings) on 16 vCPUs, summing to 27 min.", "r²SCAN relaxation, 4 runs (spin-polarised): from 24 s (19 atoms, 176 k-points, 9 steps) to 64 s (38 atoms, 108 k-points, 8 steps) on 16 vCPUs (Intel Xeon), summing to 2.6 min.", "r²SCAN single point, 4 runs (spin-polarised, light settings): from 37 s (38 atoms, 108 k-points) to 4.7 min (19 atoms, 176 k-points) on 16 vCPUs (Intel Xeon), summing to 14 min.", "r²SCAN single point, 4 runs (19 atoms, 176 k-points, spin-polarised, light settings): 3.6 to 5.7 min each on 32 vCPUs (Intel Xeon), summing to 18 min.", "r²SCAN single point with band energies (38 atoms, 256 k-points, bands at 101 k-points, spin-polarised): 2.0 min on 16 vCPUs (Intel Xeon).", "Together these used 22 vCPU-hours."]}}